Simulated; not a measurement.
{"formula": "Mg6Bi2PN", "space_group": "Fm-3m", "property": "lattice thermal conductivity", "of": {"temperature_K": 300}, "method": {"name": "harmonic phonons by finite displacements in r²SCAN", "program": "Our DFT code for the forces and phonopy 4.13 for the interpolation, with our own scripts for the force constants and sums", "known_error": "In our tests of r²SCAN, 11 of 136 crystals with a measured structure had an imaginary mode, and in 7 crystals whose lowest mode was at 20i to 73i cm⁻¹, VASP's lay within 9 cm⁻¹ of it."}, "notes": ["The vibrations are calculated without spin–orbit coupling, which can shift them with such heavy atoms.", "The remaining notes are on the crystal's structure and ground state.", "The ground state's two gaps alone don't show whether spin–orbit coupling has inverted the bands.", "Without spin–orbit coupling, the gap in r²SCAN of a compound of Pb, Bi or Po can be far wider than the real one, as it is in PbTe and Bi₂Te₃.", "With spin–orbit coupling a gap in r²SCAN is usually too narrow, unless the bands are inverted, so it needn't be nearer the real one than the gap without."], "caution": "Some of these results are doubtful; see the notes after them.", "structure": {"cell": {"a": 9.273}, "sites": [["Mg", "24e", 0.27, 0, 0], ["Bi", "8c", 0.25, 0.25, 0.25], ["P", "4a", 0, 0, 0], ["N", "4b", 0.5, 0.5, 0.5]], "relaxed_in": "r²SCAN", "starting_structure": "a calculated one from the Materials Project"}, "values": {"conductivity_W_per_m_K": null}, "ground_state": {"method": "r²SCAN", "program": "our DFT code", "energy_above_hull_meV_per_atom": 35, "magnetic_order": "none"}, "notes_on_the_results": {"notes": ["No conductivity was calculated, since the Boltzmann equation needs every phonon to be real.", "There are imaginary modes at 3 of the 3 wavevectors that were calculated. The lowest calculated mode is 48i cm⁻¹ at Γ. It has 100% of its kinetic energy on Mg. Mg moves furthest. So the crystal would distort at 0 K, unless zero-point motion prevents it. Heat can make such a structure stable, which harmonic phonons can't show."]}, "run_times": {"this_property": ["Our DFT code, r²SCAN single point (10 atoms, 8×8×8 k-mesh): 19 s on 4 vCPUs (Intel Xeon).", "Our DFT code, r²SCAN single point, 12 runs: from 13 s (10 atoms, 8×8×8 k-mesh) to 99 s (20 atoms, 256 k-points) on 16 vCPUs, summing to 11 min.", "Our DFT code, r²SCAN DFPT permittivity and Born charges with their ground state (10 atoms, 5×5×5 k-mesh, 7×7×7 k-mesh for the density and further k-points of its own for the field's response): 33 s on 16 vCPUs (Intel Xeon).", "phonopy, phonon spectrum and thermal properties from given force constants (10 atoms): 6 s on 4 vCPUs (AMD EPYC).", "phonopy, phonon density of states from given force constants (10 atoms): 4 s on 4 vCPUs (AMD EPYC).", "Together these used 3.0 vCPU-hours."]}}